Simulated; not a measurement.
{"formula": "PdPt3In2Te6", "space_group": "P-3m1", "property": "band gap", "method": {"name": "HSE06, without phonons or spin–orbit coupling, but for the values that name the coupling", "program": "dft", "known_error": "In our tests HSE06 closed several narrow gaps, of up to 0.3 eV, and an optical one of 0.75 eV. A zero can also be false where the real crystal has a lower symmetry."}, "notes": ["The calculation keeps the crystal's symmetry, so it could miss a gap that needs orbitals or charges to order, or atoms to pair."], "values": {"band_gap_eV": 0.0, "band_gap_with_spin_orbit_eV": 0.0}, "structure": {"cell": {"a": 7.971, "c": 5.359}, "sites": [["Pd", "1a", 0, 0, 0], ["Pt", "3e", 0.5, 0, 0], ["In", "2d", "1/3", "2/3", 0.3034], ["Te", "6i", 0.1721, 0.8279, 0.7458]], "relaxed_in": "r²SCAN+rVV10", "starting_structure": "a calculated one from the Open Quantum Materials Database"}, "ground_state": {"method": "r²SCAN+rVV10", "program": "dft", "energy_above_hull_meV_per_atom": 0, "band_gap_eV": 0.0, "band_gap_with_spin_orbit_eV": 0.0, "magnetic_order": "none"}, "notes_on_the_results": {"notes": ["When HSE06 is made self-consistent with spin–orbit coupling, there is still no gap."]}, "run_times": {"this_property": ["HSE06 single point with band energies (12 atoms, 60 k-points, bands at 11 k-points): 64 s on 16 vCPUs (AMD EPYC).", "HSE06 single point (12 atoms, 60 k-points): 25 s on 16 vCPUs (AMD EPYC).", "r²SCAN+SOC single point with band energies (12 atoms, 150 k-points, with a search for the band edges over many further k-points): 23 s on 16 vCPUs (AMD EPYC).", "HSE06+SOC single point with band energies (12 atoms, 60 k-points, bands at 4 k-points): 9.3 min on 16 vCPUs (AMD EPYC).", "r²SCAN single point (12 atoms, 36 k-points): 10 s on 4 vCPUs (AMD EPYC).", "r²SCAN single point (12 atoms, 432 k-points): 11 s on 16 vCPUs (AMD EPYC).", "r²SCAN single point with band energies (12 atoms, 180 k-points, bands at 118 k-points): 17 s on 16 vCPUs (AMD EPYC).", "Together these used 3.1 vCPU-hours."]}}